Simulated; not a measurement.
{"material": "amorphous Cu₅₆Ca₃₂B₁₂", "nominal_atomic_percent": {"B": 12.0, "Ca": 32.0, "Cu": 56.0}, "how_its_cells_were_made": "The learned potential PET-MAD-S 1.6 cooled 6 melts of about 100 atoms (starting temperature 2600 to 2800 K) at 70 to 78 K/ps, with its pressure corrected to DFT's, to 45% of their starting temperature, and then to 300 K in a few ps. VASP, in r²SCAN at one k-point, without spin, then relaxed each glass's atoms and volume at 0 K. So fast a quench leaves more disorder than a real glass has, and the composition may really crystallise or unmix.", "cell": "Number 2 of 6. One cell's values scatter about the glass's.", "atoms_in_the_cell": {"B": 12, "Ca": 32, "Cu": 56}, "structure": {"method": "A learned potential's quench, relaxed in r²SCAN by VASP.", "cubic_cell_side_angstrom": 12.266, "positions_angstrom": {"B": [[0.44, 5.63, 0.81], [0.54, 2.71, 3.56], [8.14, 6.68, 0.55], [11.22, 6.2, 0.77], [2.03, 5.57, 0.84], [7.29, 2.96, 8.7], [10.22, 10.38, 4.67], [8.82, 3.49, 3.45], [9.95, 4.33, 4.26], [9.64, 6.16, 0.54], [8.78, 2.98, 9.2], [3.34, 1.71, 9.59]], "Ca": [[11.43, 7.85, 7.93], [0.5, 7.75, 11.42], [7.5, 9.35, 1.47], [8.24, 3.23, 6.1], [3.07, 0.8, 4.72], [10.79, 3.68, 1.54], [3.48, 10.51, 7.39], [5.8, 10.75, 4.6], [6.72, 10.21, 9.1], [8.2, 4.32, 11.41], [5.73, 7.04, 11.69], [6.98, 1.28, 10.84], [0.4, 2.28, 6.42], [8.41, 9.11, 6.2], [1.22, 3.98, 10.94], [8.98, 7.48, 10.33], [5.34, 1.46, 7.53], [3.39, 9.56, 10.66], [1.85, 1.63, 1.37], [5.52, 0.96, 1.86], [10.93, 4.53, 8.34], [8.84, 6.47, 3.3], [10.87, 0.06, 2.16], [4.13, 4.62, 2.5], [5.54, 5.78, 6.01], [0.38, 11.01, 9.17], [9.91, 10.83, 11.56], [0.44, 7.46, 2.81], [1.46, 6.07, 5.84], [4.16, 8.07, 3.29], [9.66, 0.64, 8.21], [4.93, 4.26, 9.41]], "Cu": [[5.71, 3.51, 0.34], [3.3, 8.14, 6.09], [2.16, 9.51, 1.13], [10.44, 2.7, 10.34], [7.8, 4.94, 8.59], [10.21, 8.06, 0.98], [8.43, 1.4, 3.62], [1.98, 0.71, 10.78], [5.58, 8.58, 6.75], [3.95, 2.26, 11.46], [10.93, 5.25, 11.21], [9.51, 1.54, 12.26], [6.8, 7.12, 8.32], [1.3, 11.21, 2.56], [12.22, 10.53, 4.4], [6.99, 5.21, 1.57], [11.94, 9.75, 1.3], [0.28, 1.83, 9.3], [8.86, 6.42, 7.11], [10.67, 2.35, 4.25], [3.11, 7.3, 0.62], [4.37, 0.04, 10.11], [3.7, 4.83, 12.1], [4.68, 3.2, 4.85], [2.28, 0.71, 8.11], [11.04, 8.4, 5.12], [11.81, 1.01, 11.48], [11.03, 10.51, 6.62], [3.24, 3.9, 6.57], [1.01, 11.68, 6.33], [0.9, 11.36, 0.01], [2.46, 5.52, 8.38], [2.34, 3.09, 8.52], [6.74, 3.55, 3.54], [8.6, 11.2, 3.66], [11.97, 4.43, 4.27], [4.37, 7.37, 8.49], [9.77, 10.06, 8.74], [2.44, 10.07, 4.51], [2.03, 8.0, 8.44], [2.2, 3.55, 4.39], [10.2, 9.42, 2.94], [3.06, 6.59, 10.42], [7.92, 2.73, 1.58], [6.2, 1.4, 4.72], [1.04, 9.15, 6.28], [3.46, 11.75, 0.2], [10.58, 5.95, 5.47], [7.92, 0.1, 5.78], [3.66, 11.0, 2.57], [5.79, 11.01, 11.77], [10.31, 0.13, 5.18], [8.13, 0.11, 1.41], [0.35, 0.73, 4.08], [1.18, 4.33, 2.3], [4.58, 9.5, 0.91]]}}, "density": {"method": "The volume that VASP's r²SCAN gave after the learned potential's quench.", "known_error": "Against 31 measured amorphous metals it was 3% high on average, and its root-mean-square error in a change was 9%.", "g_per_cm3": 4.47}, "resistivity": {"method": "Calculated by the Kubo–Greenwood formula, in r²SCAN without spin, by our plane-wave PAW DFT code, at 500 eV on a shifted 3×3×3 mesh. The formula's delta function is broadened to a half-width of 0.1 eV at 1/e of its height. The conductivity is averaged over the axes. The structure is VASP's relaxed one, with no thermal motion, so the temperature enters only by the Fermi function. Spin–orbit coupling, localisation beyond the cell, and a real sample's impurities, voids and surfaces are left out.", "known_error": "It narrowly missed our bar on 93 measured amorphous metals with under 40% of Mn, Fe and Co. It was about 10% low on average, and the root-mean-square error of the logarithm was 26% (32% among films), against 53% for one constant. By a split made afterwards, the 71 that are based on transition metals give 21% against 28%, with 83% of clearly different pairs in the right order, where our bar is 85%. All ten that measure over 300 µΩ cm came out at 0.4 to 0.7 of that. Only one of the 93 held nitrogen, and none was a boride or phosphide of an early transition metal.", "cautions": ["Some of these results are doubtful; see the notes after them."], "at_300_k_microohm_cm": 154.0, "at_other_broadenings_microohm_cm": {"0.05 eV": 191.0, "0.2 eV": 153.0, "0.4 eV": 161.0}, "notes_on_the_results": {"cautions": ["In this cell, the program found no broadening at which the conductivity is level at 300 K.", "Halving or doubling the broadening changes it by over a fifth, so it isn't converged.", "Among the checked alloys that were calculated at 100 to 200 µΩ cm, one constant did as well as this method (22%), so a small difference from another such alloy may not be real."]}}, "density_of_states": {"method": "Our sums over the same levels, in r²SCAN without spin, by our plane-wave PAW DFT code, each broadened by exp(−x²/s²) with s = 0.15 eV, and counting both spins.", "known_error": "It wasn't checked against measurements. A measured Sommerfeld coefficient is larger than the bare one, by the electrons' coupling to vibrations and spins.", "at_the_fermi_level_per_ev_and_atom": 0.42}, "run_times": ["r²SCAN ground state and Kubo–Greenwood sums in our DFT code (100 atoms): 362 s on 16 vCPUs (AMD EPYC)."]}